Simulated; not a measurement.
{"material": "Pd₂Ga on BeTe(001)", "family": "metallic compounds on III–V and II–VI semiconductors", "design": {"semiconductor": "BeTe", "face": "(001)", "contact": "Pd2Ga"}, "name": "Pd₂Ga on BeTe(001)", "semiconductor": "BeTe", "semiconductor_face": "(001)", "contact": "Pd2Ga", "contact_structure": "relaxed from COD 8102983", "contact_space_group": "Pnma", "spin": "none, so any magnetic order is left out", "terminating_element": null, "segregated_element": null, "method": "Periodic cells of alternating semiconductor and contact, each with two interfaces and its own orientation of the contact, which takes the strain. The learned potential PET-MAD chose each cell's endings and arrangement. Our DFT code then relaxed all but the semiconductor's middle in r²SCAN (PAW, 480 eV). A barrier joins r²SCAN's Fermi level to the bulk's HSE06 band edges through the electrostatic potential in that middle, with spin–orbit coupling in the valence edge. It and the interface energy are means of the cell's two interfaces. The interface energy is against the bulk semiconductor and the strained contact, whose strain energy is the learned potential's, at the chemical potentials given, which are in the middle of any range that is left free, and against the pure element for any added atoms. That with no reservoir has each cell at the potentials that favour it least, of those that the two crystals allow. A relaxation has settled once its forces are under 0.12 eV/Å and the next step promises under 0.03 eV, or once they are under 0.35 eV/Å and two steps have gained under 0.03 eV.", "check_against_measurements": {"summary": "This method failed its comparison with measurements on such contacts. Against 47 published barriers of cleanly laid contacts on III–V crystals, nearly all pure metals and two on an antimony-covered face, it was 0.30 eV off (root mean square), and 0.19 eV too low on average. The difference between two contacts on one crystal was 0.22 eV off, which is worse than the 0.17 eV of predicting none, though the difference between two semiconductors under one metal did beat that. These compounds, the ordered alloys and interface energies are unchecked. So these values are this method's, and aren't known to be a real contact's.", "properties": {}}, "notes": ["with one cell, the barrier is that of the arrangement found, and another search could give a different one", "every interface is clean and at 0 K; the search lets the outer 3 to 4 Å of each crystal mix, which for a reactive metal can take up most or all of the contact, as that may be only 11 Å thick", "the search is short and can miss the lowest arrangement, and the barriers have no image lowering or band bending", "the k-mesh is shifted to leave out the zone's centre, so states at a band's very edge aren't sampled; a negative barrier means that the Fermi level lies in the band, and its size is rough", "VASP supplied the band edges' small steps from the k-mesh to the true extrema, and the spin–orbit shift", "the comparison with measurements above has no II–VI crystal; in a separate one, electron barriers on ZnS, ZnTe and CdTe were nearly 0.4 eV too low"], "caution": "Some of these results are doubtful; see the notes after them.", "electron_barrier_eV": 1.81, "hole_barrier_eV": 0.6, "hse06_band_gap_eV": 2.41, "interface_energy_J_per_m2": 0.76, "interface_energy_with_no_reservoir_J_per_m2": 0.99, "values_are": "means over the cells", "cells_without_a_result": 0, "barrier_standard_error_eV": 0.14, "barrier_standard_error_is": "from the 0.14 eV by which such a contact's cells usually scatter", "chemical_potentials_against_the_elements_eV": {"Be": -0.47, "Te": -0.47, "Pd": -0.49, "Ga": -0.98}, "cells": [{"contact_face": "(100)", "contact_strains_percent": [2.6, -1.3], "area_angstrom2": 64.1, "formula": "Be32Ga24Pd48Te36", "electron_barrier_eV": 1.81, "hole_barrier_eV": 0.6, "interface_energy_J_per_m2": 0.76, "rough_electron_barriers_at_the_semiconductors_upper_and_lower_faces_from_the_field_in_its_middle_eV": [1.87, 1.75], "k_mesh": [4, 4, 1], "largest_force_eV_per_angstrom": 0.064, "relaxation_settled": true, "thickest_mixed_layer_angstrom": 0.0, "contact_atoms": 72, "contact_atoms_over_3.6_angstrom_from_the_semiconductors": 58, "structure_from_the_learned_potential": {"lattice_angstrom": [[8.005, 0.0, 0.0], [0.0, 8.005, 0.0], [0.744, -0.015, 41.931]], "species": ["Pd", "Pd", "Pd", "Pd", "Pd", "Pd", "Ga", "Ga", "Ga", "Ga", "Pd", "Pd", "Pd", "Pd", "Te", "Te", "Te", "Te", "Be", "Be", "Be", "Be", "Te", "Te", "Te", "Te", "Be", "Be", "Be", "Be", "Te", "Te", "Te", "Te", "Be", "Be", "Be", "Be", "Te", "Te", "Te", "Te", "Be", "Be", "Be", "Be", "Te", "Te", "Te", "Te", "Be", "Be", "Be", "Be", "Te", "Te", "Te", "Te", "Be", "Be", "Be", "Be", "Te", "Te", "Te", "Te", "Be", "Be", "Be", "Be", "Te", "Te", "Te", "Te", "Be", "Be", "Be", "Be", "Te", "Te", "Te", "Te", "Pd", "Pd", "Pd", "Pd", "Ga", "Ga", "Ga", "Ga", "Pd", "Pd", "Pd", "Pd", "Pd", "Pd", "Pd", "Pd", "Ga", "Ga", "Ga", "Ga", "Pd", "Pd", "Pd", "Pd", "Pd", "Pd", "Pd", "Pd", "Ga", "Ga", "Ga", "Ga", "Pd", "Pd", "Pd", "Pd", "Pd", "Pd", "Pd", "Pd", "Ga", "Ga", "Ga", "Ga", "Pd", "Pd", "Pd", "Pd", "Pd", "Pd", "Pd", "Pd", "Ga", "Ga", "Ga", "Ga", "Pd", "Pd"], "cartesian_positions_angstrom": [[5.463, 4.004, -15.571], [5.464, 8.004, -15.571], [0.589, 2.003, -15.013], [0.584, 6.005, -15.012], [3.513, 6.004, -14.576], [3.516, 2.001, -14.575], [6.084, 2.002, -14.151], [6.079, 6.004, -14.145], [2.032, 0.004, -13.875], [2.032, 4.006, -13.875], [7.572, 8.007, -13.214], [7.573, 4.004, -13.214], [4.43, 4.003, -12.926], [4.429, 8.003, -12.926], [7.956, 6.005, -11.402], [7.955, 2.002, -11.401], [4.053, 2.002, -11.253], [4.053, 6.004, -11.251], [1.969, 6.003, -9.978], [1.969, 2.002, -9.98], [6.05, 2.003, -9.868], [6.051, 6.004, -9.868], [1.98, 8.006, -8.541], [1.98, 4.002, -8.538], [6.024, 0.001, -8.473], [6.024, 4.003, -8.469], [3.992, 0.001, -7.095], [3.992, 4.004, -7.092], [0.01, 0.001, -7.065], [0.01, 4.004, -7.062], [3.996, 6.005, -5.672], [3.995, 2.0, -5.672], [0.008, 6.005, -5.656], [0.008, 2.0, -5.656], [6.004, 2.001, -4.245], [6.004, 6.004, -4.245], [2.001, 2.001, -4.245], [2.001, 6.004, -4.245], [6.004, 4.002, -2.83], [6.004, 8.005, -2.83], [2.001, 4.002, -2.83], [2.001, 8.005, -2.83], [0.0, 0.0, -1.415], [0.0, 4.002, -1.415], [4.002, 0.0, -1.415], [4.002, 4.002, -1.415], [0.0, 2.001, 0.0], [0.0, 6.004, 0.0], [4.002, 2.001, 0.0], [4.002, 6.004, 0.0], [2.001, 6.004, 1.415], [2.001, 2.001, 1.415], [6.004, 6.004, 1.415], [6.004, 2.001, 1.415], [2.001, 8.005, 2.83], [2.001, 4.002, 2.83], [6.004, 8.005, 2.83], [6.004, 4.002, 2.83], [4.002, 4.002, 4.245], [4.002, 0.0, 4.245], [8.005, 4.002, 4.245], [8.005, 0.0, 4.245], [4.004, 6.002, 5.665], [4.004, 2.001, 5.665], [-0.001, 6.002, 5.656], [-0.002, 2.0, 5.656], [6.008, 6.003, 7.082], [6.008, 2.0, 7.082], [1.996, 6.003, 7.079], [1.996, 2.001, 7.079], [1.991, 8.003, 8.497], [6.013, -0.002, 8.503], [1.991, 4.001, 8.496], [6.012, 4.0, 8.502], [3.999, 3.999, 9.907], [3.999, 8.001, 9.907], [8.006, -0.002, 9.963], [8.005, 4.0, 9.961], [4.005, 1.996, 11.283], [4.006, 5.998, 11.283], [0.009, 5.999, 11.352], [8.013, 1.998, 11.352], [2.072, 5.998, 13.077], [2.072, 1.996, 13.077], [7.338, 5.997, 13.922], [7.338, 1.994, 13.922], [4.78, 5.997, 13.988], [4.779, 1.996, 13.988], [0.814, 7.998, 14.351], [0.812, 3.996, 14.353], [3.328, 7.998, 14.735], [3.327, 3.995, 14.735], [6.058, 3.997, 15.337], [6.057, 7.999, 15.337], [1.54, 5.996, 15.838], [1.54, 1.994, 15.838], [4.359, 5.995, 16.558], [4.359, 1.993, 16.558], [6.99, 5.997, 16.635], [6.99, 1.995, 16.635], [2.952, 3.995, 17.25], [2.952, 7.998, 17.25], [0.351, 3.995, 17.418], [0.351, 7.997, 17.418], [5.519, 3.994, 18.113], [5.518, 7.996, 18.114], [2.13, 5.995, 18.585], [2.13, 1.993, 18.584], [7.285, 5.993, 19.219], [7.285, 1.991, 19.219], [4.687, 5.994, 19.435], [4.687, 1.992, 19.435], [0.68, 3.993, 19.969], [0.68, 7.995, 19.97], [3.287, 3.992, 20.184], [3.287, 7.994, 20.184], [6.145, 3.992, 20.844], [6.145, 7.995, 20.844], [1.502, 5.994, 21.321], [1.502, 1.991, 21.321], [4.352, 5.992, 21.998], [4.352, 1.99, 21.998], [6.963, 5.994, 22.166], [6.962, 1.991, 22.167], [2.948, 3.992, 22.73], [2.948, 7.994, 22.73], [0.354, 3.991, 22.908], [0.354, 7.994, 22.908], [5.514, 3.99, 23.591], [5.514, 7.993, 23.591], [2.104, 5.992, 24.087], [2.104, 1.989, 24.087], [7.283, 5.99, 24.706], [7.283, 1.987, 24.708], [4.701, 5.991, 24.893], [4.701, 1.989, 24.894], [0.684, 3.989, 25.457], [0.684, 7.991, 25.457], [3.274, 3.988, 25.594], [3.275, 7.991, 25.594]]}, "structure_relaxed_in_r2scan": {"lattice_angstrom": [[8.005, 0.0, 0.0], [0.0, 8.005, 0.0], [0.677, -0.013, 41.96]], "species": ["Pd", "Pd", "Pd", "Pd", "Pd", "Pd", "Ga", "Ga", "Ga", "Ga", "Pd", "Pd", "Pd", "Pd", "Te", "Te", "Te", "Te", "Be", "Be", "Be", "Be", "Te", "Te", "Te", "Te", "Be", "Be", "Be", "Be", "Te", "Te", "Te", "Te", "Be", "Be", "Be", "Be", "Te", "Te", "Te", "Te", "Be", "Be", "Be", "Be", "Te", "Te", "Te", "Te", "Be", "Be", "Be", "Be", "Te", "Te", "Te", "Te", "Be", "Be", "Be", "Be", "Te", "Te", "Te", "Te", "Be", "Be", "Be", "Be", "Te", "Te", "Te", "Te", "Be", "Be", "Be", "Be", "Te", "Te", "Te", "Te", "Pd", "Pd", "Pd", "Pd", "Ga", "Ga", "Ga", "Ga", "Pd", "Pd", "Pd", "Pd", "Pd", "Pd", "Pd", "Pd", "Ga", "Ga", "Ga", "Ga", "Pd", "Pd", "Pd", "Pd", "Pd", "Pd", "Pd", "Pd", "Ga", "Ga", "Ga", "Ga", "Pd", "Pd", "Pd", "Pd", "Pd", "Pd", "Pd", "Pd", "Ga", "Ga", "Ga", "Ga", "Pd", "Pd", "Pd", "Pd", "Pd", "Pd", "Pd", "Pd", "Ga", "Ga", "Ga", "Ga", "Pd", "Pd"], "cartesian_positions_angstrom": [[5.573, 4.003, -15.543], [5.573, 8.004, -15.544], [0.626, 2.002, -15.007], [0.625, 6.004, -15.007], [3.574, 6.004, -14.546], [3.576, 2.002, -14.545], [6.155, 2.0, -14.157], [6.154, 6.003, -14.154], [2.013, 0.001, -13.916], [2.012, 4.003, -13.916], [7.568, 8.004, -13.198], [7.568, 4.002, -13.199], [4.377, 4.004, -12.881], [4.378, 8.006, -12.881], [7.929, 6.003, -11.39], [7.928, 2.001, -11.39], [4.017, 2.002, -11.249], [4.017, 6.005, -11.249], [1.937, 6.004, -9.967], [1.937, 2.002, -9.967], [6.028, 2.002, -9.878], [6.029, 6.004, -9.878], [1.976, 8.005, -8.534], [1.976, 4.003, -8.534], [6.009, 0.001, -8.475], [6.009, 4.003, -8.475], [3.986, 0.0, -7.093], [3.986, 4.003, -7.092], [0.002, 0.0, -7.072], [0.002, 4.003, -7.071], [3.994, 6.004, -5.672], [3.994, 2.001, -5.672], [0.005, 6.004, -5.661], [0.005, 2.002, -5.66], [6.004, 2.001, -4.245], [6.004, 6.004, -4.245], [2.001, 2.001, -4.245], [2.001, 6.004, -4.245], [6.004, 4.002, -2.83], [6.004, 8.005, -2.83], [2.001, 4.002, -2.83], [2.001, 8.005, -2.83], [0.0, 0.0, -1.415], [0.0, 4.002, -1.415], [4.002, 0.0, -1.415], [4.002, 4.002, -1.415], [0.0, 2.001, 0.0], [0.0, 6.004, 0.0], [4.002, 2.001, 0.0], [4.002, 6.004, 0.0], [2.001, 6.004, 1.415], [2.001, 2.001, 1.415], [6.004, 6.004, 1.415], [6.004, 2.001, 1.415], [2.001, 8.005, 2.83], [2.001, 4.002, 2.83], [6.004, 8.005, 2.83], [6.004, 4.002, 2.83], [4.002, 4.002, 4.245], [4.002, 0.0, 4.245], [8.005, 4.002, 4.245], [8.005, 0.0, 4.245], [4.006, 6.003, 5.666], [4.006, 2.001, 5.666], [-0.005, 6.003, 5.662], [-0.005, 2.001, 5.662], [6.005, 6.001, 7.093], [6.005, 1.999, 7.093], [1.998, 6.001, 7.072], [1.998, 1.999, 7.072], [1.998, 8.002, 8.477], [6.01, -0.002, 8.521], [1.998, 4.0, 8.477], [6.01, 4.0, 8.521], [3.973, 3.999, 9.92], [3.973, 8.001, 9.92], [8.035, -0.004, 9.938], [8.035, 3.998, 9.938], [4.026, 1.998, 11.291], [4.026, 6.0, 11.291], [0.046, 5.999, 11.306], [8.051, 1.996, 11.306], [2.059, 5.996, 13.069], [2.059, 1.994, 13.069], [7.338, 5.995, 13.874], [7.338, 1.993, 13.874], [4.778, 5.995, 13.966], [4.778, 1.993, 13.966], [0.777, 7.996, 14.374], [0.777, 3.994, 14.375], [3.318, 7.996, 14.699], [3.318, 3.994, 14.699], [6.058, 3.994, 15.313], [6.058, 7.996, 15.313], [1.499, 5.995, 15.834], [1.499, 1.992, 15.834], [4.332, 5.994, 16.501], [4.332, 1.992, 16.501], [6.962, 5.994, 16.628], [6.962, 1.992, 16.628], [2.924, 3.993, 17.216], [2.924, 7.995, 17.216], [0.33, 3.993, 17.427], [0.33, 7.995, 17.427], [5.452, 3.992, 18.107], [5.452, 7.994, 18.107], [2.164, 5.994, 18.585], [2.164, 1.991, 18.585], [7.292, 5.993, 19.179], [7.292, 1.99, 19.179], [4.699, 5.993, 19.459], [4.699, 1.991, 19.459], [0.693, 3.992, 19.949], [0.693, 7.994, 19.949], [3.289, 3.992, 20.211], [3.289, 7.994, 20.211], [6.19, 3.991, 20.833], [6.19, 7.993, 20.833], [1.467, 5.992, 21.319], [1.467, 1.99, 21.318], [4.358, 5.992, 21.989], [4.358, 1.989, 21.989], [6.936, 5.992, 22.211], [6.936, 1.99, 22.212], [2.951, 3.99, 22.74], [2.951, 7.993, 22.74], [0.351, 3.99, 22.925], [0.351, 7.993, 22.925], [5.5, 3.99, 23.608], [5.5, 7.992, 23.608], [2.152, 5.991, 24.089], [2.152, 1.989, 24.089], [7.308, 5.991, 24.717], [7.309, 1.988, 24.718], [4.742, 5.991, 24.96], [4.743, 1.989, 24.961], [0.734, 3.99, 25.444], [0.734, 7.992, 25.444], [3.319, 3.99, 25.631], [3.319, 7.992, 25.631]]}}], "notes_on_the_results": {"notes": ["in cell 1 the two interfaces together are rich in the semiconductor's anions, as the search could choose among a face's endings and add atoms; a real contact with fewer to draw on could have another barrier", "the search could add or remove atoms at the chemical potentials given, as if from a reservoir, and the interface energy includes what that gained; had the two crystals been their only source, with pure elements left over, the same cells would give 0.99 J/m², or less if those elements reacted in turn"]}, "run_times": ["structure search with the learned potential PET-MAD, 3 runs (120 to 204 atoms): 720 to 1,109 s each on 16 vCPUs (AMD EPYC).", "r²SCAN relaxation in our DFT code (140 atoms): 131 s on 16 vCPUs (AMD EPYC).", "r²SCAN single point in our DFT code (140 atoms): 921 s on 16 vCPUs (AMD EPYC)."]}